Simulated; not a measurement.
{"formula": "InAlSe2", "space_group": "P-1", "property": "band gap", "method": {"name": "HSE06, without phonons or spin–orbit coupling, but for the values that name the coupling", "program": "dft", "known_error": "In our tests on 150 semiconductors to which it gave 1 to 4 eV, HSE06 missed the measured gap by 0.3 eV on average, and was up to about 1 eV too narrow in ionic ones."}, "notes": ["HSE06's band edges were sought on its k-mesh, at points where the ground state's bands lie at or near their edges, and where its own levels pointed to a narrower gap. So a place that symmetry doesn't fix is usually taken from those bands, and is only rough.", "Coordinates of k are in the reciprocal axes of the conventional cell."], "structure": {"cell": {"a": 6.158, "b": 6.362, "c": 6.974, "alpha": 104.51, "beta": 102.56, "gamma": 118.32}, "sites": [["In", "2i", 0.2139, 0.1929, 0.4006], ["Al", "2i", 0.2534, 0.5153, 0.0002], ["Se", "2i", 0.1461, 0.6483, 0.2987], ["Se", "2i", 0.3254, 0.1712, 0.9962]], "relaxed_in": "r²SCAN+rVV10", "starting_structure": "a calculated one from the Alexandria database"}, "values": {"band_gap_eV": 1.05, "gap_type": "indirect", "valence_top_at": "zone-boundary point k = (0.5, −0.5, 0)", "conduction_bottom_at": "zone-boundary point k = (0.5, −0.5, 0.5)", "least_direct_gap_eV": 1.58, "least_direct_gap_at": "near k = (0.49, −0.51, 0.4)", "band_gap_with_spin_orbit_eV": 1.03}, "ground_state": {"method": "r²SCAN+rVV10", "program": "dft", "energy_above_hull_meV_per_atom": 62, "band_gap_eV": 0.83, "magnetic_order": "none"}, "notes_on_the_results": {"notes": ["The gap with spin–orbit coupling is HSE06's, less the 0.02 eV that the coupling takes from the gap in r²SCAN on this structure.", "The remaining notes are on the crystal's structure and ground state.", "The crystal's relaxation began in space group P1 with 8 atoms in the primitive cell, and ended within 0.03 Å of the higher symmetry of space group P-1.", "The crystal lies 62 meV per atom above another structure of this formula, one from OQMD in space group I4/mcm."]}, "run_times": {"this_property": ["HSE06 single point with band energies (8 atoms, 100 k-points, bands at 6 k-points): 81 s on 16 vCPUs (Intel Xeon).", "r²SCAN single point (8 atoms, 4×4×4 k-mesh): 19 s on 4 vCPUs (Intel Xeon).", "r²SCAN single point (8 atoms, 6×6×6 k-mesh): 10 s on 16 vCPUs (Intel Xeon).", "r²SCAN single point with band energies, 2 runs (8 atoms, 5×5×5 k-mesh): 11 s (bands at 73 k-points) and 21 s (bands at 373 k-points) on 16 vCPUs (Intel Xeon).", "r²SCAN single point with band energies, 2 runs (8 atoms, 5×5×5 k-mesh): 29 s (bands at 15 k-points) and 33 s (bands at 30 k-points) on 4 vCPUs (Intel Xeon).", "r²SCAN+SOC single point with band energies (8 atoms, 100 k-points, with a search for the band edges over many further k-points): 38 s on 16 vCPUs (Intel Xeon).", "Together these used 48 vCPU-minutes.", "Of these, the runs added for a study of the band edges with spin–orbit coupling (methods run: r²SCAN, r²SCAN+SOC) used 27 vCPU-minutes.", "A calculation may also rest on runs that weren't added for it."]}}